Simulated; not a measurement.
{"formula": "CaTa2O6", "space_group": "C2/m", "property": "large polarons", "method": {"name": "r²SCAN, by Fröhlich's model and Feynman's solution of it, from the band masses, the Born charges and the vibrations at Γ", "program": "dft", "known_error": "In our tests on six simple semiconductors and halides, the electrons' coupling lay within 20% of the value that follows from measurements in five (listed by Devreese, arXiv:cond-mat/0004497) and was half of it in CuCl (whose measured phonon we took from memory), and holes, edges of d or f bands and compounds of Pb, Bi or Po weren't tested."}, "notes": ["Spin–orbit coupling is left out. Where an edge is made of the levels of Ta, other than s levels, it can change that carrier's mass severalfold, and the other values change with the mass.", "Masses are in electron masses, at the polar phonons' energy from each band edge, and α is the Fröhlich coupling. The model leaves out short-range forces, which can trap a carrier whatever its α.", "Here k is in the reciprocal vectors of the cell that is given.", "The remaining notes are on the crystal's structure and ground state.", "In a wide-gap oxide of Ti, V, Nb, Ta, Mo or W, the gap in r²SCAN is typically 0 to 15% below the measured edge of absorption, by our tests."], "structure": {"cell": {"a": 9.976, "b": 3.817, "c": 7.241, "beta": 116.1}, "sites": [["Ca", "2a", 0, 0, 0], ["Ta", "4i", 0.1785, 0, 0.626], ["O", "4i", 0.0158, 0, 0.6862], ["O", "4i", 0.2995, 0, 0.4336], ["O", "4i", 0.3369, 0, 0.8786]], "relaxed_in": "r²SCAN", "starting_structure": "a calculated one from the Alexandria database"}, "values": {"electron_frohlich_coupling": 3.34, "electron_polaron_binding_meV": 251, "electron_polaron_mass_m_e": 3.3, "hole_frohlich_coupling": 3.74, "hole_polaron_binding_meV": 294, "hole_polaron_mass_m_e": null, "mean_longitudinal_polar_phonon_meV": 73}, "ground_state": {"method": "r²SCAN", "program": "dft", "energy_above_hull_meV_per_atom": 46, "magnetic_order": "none"}, "notes_on_the_results": {"notes": ["ε∞ is 3.71 and ε₀ is 12.8, and 1/ε∞ − 1/ε₀, as a mean over directions, is 0.189. The longitudinal polar modes that screen most lie between 41 and 108 meV.", "Electrons, at the zone-boundary point k = (1, 0, 0): the conductivity mass is 1.3, and α uses ⟨√m⟩² = 1.6. Summed over the polar modes, α is 3.34, and with a mean phonon of 72 meV the length √(ħ/2mω) is 5.8 Å. The polaron is bound by 251 meV, and its mass is 3.3. With the band's anisotropy, the coupling adds to the polaron's mass, to first order, as α = 4.23 would in a round band. By direction and band, the masses run from about 0.58 to 5.6 or more, so one mass stands for them only roughly. So heavy a carrier, with so short a length, may really be a small polaron, which this model doesn't describe.", "Holes, at the zone-boundary point k = (1, 0, 0): the conductivity mass is 1.8, and α uses ⟨√m⟩² = 2.1. Summed over the polar modes, α is 3.74, and with a mean phonon of 75 meV the length √(ħ/2mω) is 5.0 Å. The polaron is bound by 294 meV, and its mass is 5.9. With the band's anisotropy, the coupling adds to the polaron's mass, to first order, as α = 5.02 would in a round band. By direction and band, the masses run from about 0.76 to 13 or more, so one mass stands for them only roughly. So heavy a carrier, with so short a length, may really be a small polaron, which this model doesn't describe. The band is no ellipsoid, and by a rough estimate its warping could change the polaron's mass by over a fifth. So the polaron's mass counts as no value. Another valley at Γ, 0.12 eV further from the gap, is left out.", "Each band within 0.12 eV of an edge is calculated out to 0.4 Å⁻¹ from it, and interpolated smoothly between the calculated directions. The conductivity mass is from the carriers' mean squared speed in those bands, by Boltzmann's weights. Their kT is set to two fifths of the phonons' energy, so that a parabolic band's current would be carried at that energy.", "For the coupling and the range of masses, a band is taken as a parabola in each direction, which understates α and the polaron's mass where it flattens further out. Where it doesn't reach the phonons' energy, the parabola is fitted where it comes nearest to that, and is rough. In the coupling, a split-off band counts by its Boltzmann factor at 300 K, or is left out if it's over 0.04 eV away and flat in some direction. A polaron's mass is the conductivity mass times the factor that Feynman's whole solution gives for the ellipsoid that best fits its band.", "The remaining notes are on the crystal's structure and ground state.", "The crystal lies 46 meV per atom above another structure of this formula, a measured one (COD 9012587) in space group Pnma."]}, "run_times": {"this_property": ["r²SCAN DFPT Γ-point phonons, permittivity and Born charges with their ground state (9 atoms, 72 k-points, further k-points of its own for the field's response): 14 s on 16 vCPUs (AMD EPYC).", "r²SCAN single point with band energies, 4 runs (9 atoms, 72 k-points): from 6 s (bands at 5 k-points) to 11 s (bands at 105 k-points) on 4 vCPUs (AMD EPYC), summing to 29 s.", "Together these used 5.7 vCPU-minutes."]}}